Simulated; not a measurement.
{"formula": "BaCuSi2P3", "space_group": "P2_1/m", "property": "refractive index and optical absorption", "method": {"name": "r²SCAN by independent particles, moved to HSE06's gap, without excitons, local fields, phonons or spin–orbit coupling", "program": "dft", "known_error": "In our tests on 54 crystals with direct gaps over 1.2 eV, it missed the refractive index measured below the gap by 3% on average, while Abbe numbers were about a quarter too high, and absorption near the edge was often only half the measured."}, "notes": ["The onsets share the error of HSE06's gap. In our tests on 80 compounds of Cu or Ag, HSE06 missed the measured gap by 0.35 eV on average, and was usually too narrow.", "Coordinates of k are in the reciprocal axes of the conventional cell."], "caution": "Some of these results are doubtful; see the notes after them.", "values": {"refractive_index_at_long_wavelengths": 3.05, "electronic_permittivity": 9.32, "refractive_index_at_589_nm": 3.52, "refractive_index_at_589_nm_by_polarisation": {"perpendicular to the ab plane": 3.15, "along a": 3.6, "along b": 3.77}, "birefringence_at_long_wavelengths": 0.338, "birefringence_at_589_nm": 0.62, "abbe_number": null, "onset_of_direct_absorption_at_1_per_μm_eV": 2.06, "onset_above_band_gap_eV": 0.95, "onset_of_direct_absorption_at_10_per_μm_eV": 2.67, "direct_absorption_at_589_nm_per_μm": 1.1, "efficiency_of_an_ideal_solar_cell_0.5_μm_thick_by_direct_absorption_percent": 9.8}, "structure": {"cell": {"a": 4.555, "b": 10.197, "c": 6.967, "beta": 109.19}, "sites": [["Ba", "2e", 0.2214, 0.25, 0.0086], ["Cu", "2e", 0.4155, 0.25, 0.5961], ["Si", "4f", 0.2312, 0.5591, 0.5275], ["P", "2e", 0.9151, 0.25, 0.3684], ["P", "4f", 0.3785, 0.5539, 0.2465]], "relaxed_in": "r²SCAN", "starting_structure": "a calculated one from the Open Quantum Materials Database"}, "ground_state": {"method": "r²SCAN", "program": "dft", "energy_above_hull_meV_per_atom": 9, "magnetic_order": "none"}, "notes_on_the_results": {"notes": ["Every transition is moved up by 0.49 eV, which makes the least direct gap 1.81 eV, as in HSE06. The band gap in HSE06 is 1.12 eV, and without phonons nothing is absorbed between the two.", "The transition across r²SCAN's least direct gap, at the zone-boundary point k = (0, 0, 0.5), is weak: its Kane energy 2|p|²/m is 0.34 eV, as a mean over polarisations. The first transition at that point whose mean Kane energy is 1 eV or more lies 1.17 eV higher.", "Some polarisation reaches 1 per μm at 2.01 eV, and at 2.40 eV all of them do, a spread of 0.39 eV.", "Up to 9 eV, the mean ε₂, smoothed, has a peak of 15 at 4.2 eV.", "Light of 589 nm lies above the direct gap, so the index there is the real part of a complex one, which we haven't tested and which can change fast with the wavelength. The mean index rises by 0.5774 from 656 to 486 nm, for an Abbe number of 4.4, which doesn't count, since the crystal absorbs at or near those wavelengths.", "Sunlight (AM1.5G) offers 43.9 mA/cm² above the band gap of 1.12 eV, of which a film 500 nm thick on a mirror, with no reflection at its front, absorbs 13.4. With only the radiative loss of a perfect absorber with that gap, a film's efficiency would be 9.8%. That counts only direct absorption. With so indirect a gap a real film also absorbs with a phonon's help, as silicon does, and could be far more efficient.", "The remaining notes are on the crystal's structure and ground state.", "At its size, the gap in r²SCAN is typically 20 to 40% too narrow, by our tests, and can be under half the real one."]}, "run_times": {"this_property": ["HSE06 single point with band energies (14 atoms, 48 k-points, bands at 2 k-points): 1.9 min on 16 vCPUs (AMD EPYC).", "r²SCAN single point with independent-particle optics, 2 runs (14 atoms, 120 k-points): 29 s (1 k-point for the optics, 31 empty bands) and 9.8 min (68 empty bands) on 4 vCPUs (AMD EPYC).", "Together these used 71 vCPU-minutes."]}}